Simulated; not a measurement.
{"formula": "Ca2Pt3Si", "space_group": "P6_3/mmc", "property": "orbital make-up of the electronic states", "method": {"name": "r²SCAN, with Löwdin's projections of the states", "program": "our DFT code", "known_error": "In our tests on 61 crystals, our DFT code and VASP agreed within 0.05 eV on a centre and 1 point on a share nine times in ten, but another choice of orbitals often changes a share by 10 to 60% of itself, and typically moves a centre by 0.1 eV, or by 0.3 for an early metal's d and 0.7 for a metal's p."}, "notes": ["Our DFT code projects the states on free atoms' orbitals, made orthogonal by Löwdin's method, and our own script averages over energy, so counts and shares are approximate.", "A shell's centre is the mean energy of the middle 80% of its filled states, over all its element's atoms, and its marks are the means around their 10% and 90% points. Its count includes its share of the bonds, so a formally empty shell has one too.", "Energies are from the Fermi level, and states are counted down to −12 eV, or −17 for Si 3p. A shell may have gaps between its marks, so its centre is a mean and needn't be a level. Weight in a distant band can pull a mark far out, and the centre too.", "Densities of states are of both spins, and are converged to about 5%, except beside narrow peaks and in dips. Those at the Fermi level are averaged over about 0.1 eV, so beside a steep edge they take in its tail.", "The rest of the states lies in shells that aren't named, such as most elements' outer s, or in no orbital, as between the atoms. Most metals' empty p shells aren't projected on, so their neighbours' counts and shares take in part of that weight.", "The empty d shell of Ca is projected on for the shares, and not for the counts.", "The d shell of Ca is wide enough to take in part of the neighbours' states, so its weight at the Fermi level can be too high.", "These states are calculated without spin–orbit coupling, which would split Pt 5d."], "caution": "The crystal's structure or ground state is in some doubt; see the notes after the results.", "values": {"filled_shells": {"Pt 5d": {"electrons_per_atom": 9.1, "centre_eV": -3.54, "lower_mark_eV": -5.4, "upper_mark_eV": -1.7}, "Si 3p": {"electrons_per_atom": 3.1, "centre_eV": -3.81, "lower_mark_eV": -6.6, "upper_mark_eV": -0.4}}, "states_at_the_fermi_level_per_eV_per_atom": 0.5, "mean_states_per_eV_per_atom_in_ranges_from_the_fermi_level": {"−1.5 to 0 eV": 0.46, "−0.3 to 0 eV": 0.55, "0 to 0.3 eV": 0.38, "0 to 1.5 eV": 0.35}, "shares_at_the_fermi_level_percent": {"Pt 5d": 30, "Si 3p": 25, "Ca 3d": 20, "the rest": 26}, "states_at_the_fermi_level_per_eV_per_atom_of_its_element": {"Ca 3d": 0.3, "Pt 5d": 0.3, "Si 3p": 0.74}}, "structure": {"cell": {"a": 5.534, "c": 8.095}, "sites": [["Ca", "4f", "1/3", "2/3", 0.0637], ["Pt", "6h", 0.8327, 0.6654, 0.25], ["Si", "2a", 0, 0, 0]], "relaxed_in": "r²SCAN", "starting_structure": "a calculated one from the Alexandria database"}, "ground_state": {"method": "r²SCAN", "program": "our DFT code", "energy_above_hull_meV_per_atom": 40, "magnetic_order": "none"}, "notes_on_the_results": {"notes": ["Within 1.5 eV of the Fermi level the density of states, per eV and atom and averaged over about 0.1 eV, is highest (0.71) at −1.05 eV. It stays above half of that from −1.28 to −0.83 eV. Within 1.5 eV of the Fermi level it is lowest (0.24) at +0.90 eV.", "The remaining notes are on the crystal's structure and ground state.", "Another structure of this formula, one from OQMD in space group R-3m, lies 35 meV per atom below the crystal."]}, "run_times": {"this_property": ["Our DFT code, r²SCAN single point with density of states, 2 runs (12 atoms, 320 k-points, 1,568-point k-mesh for the density of states): 17 to 18 s each on 16 vCPUs (Intel Xeon).", "Of these, the runs added for the analysis of the shells (methods run: r²SCAN) used 4.5 vCPU-minutes.", "Of these, the runs added for the analysis of the Fermi level (methods run: r²SCAN) used 4.8 vCPU-minutes.", "A calculation may also rest on runs that weren't added for it."]}}